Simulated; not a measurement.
{"formula": "ZrMo2", "space_group": "Fd-3m", "property": "relaxed structure and ground state", "method": {"name": "RPBE", "program": "dft", "in_general": "The crystal is relaxed with density functional theory in a plane-wave PAW code, using RPBE, a GGA functional, with spin. DFT starts from a learned potential's guess (PET-MAD or PET-OMat) where that lies near the starting structure, and from the starting structure too where the guess goes far. A few collinear magnetic orders are tried wherever a moment survives, and the relaxation keeps the starting symmetry unless such an order lowers it. All this is at 0 K, for perfectly ordered crystals, without zero-point energy, spin–orbit coupling, a Hubbard U or long-range dispersion forces."}, "values": {"volume_Å3_per_atom": 18.67, "density_g_per_cm3": 8.39, "formation_energy_eV_per_atom": -0.14, "band_gap_eV": 0.0, "magnetic_order": "none"}, "structure": {"origin_choice": 2, "cell": {"a": 7.653}, "sites": [["Zr", "8a", 0.125, 0.125, 0.125], ["Mo", "16d", 0.5, 0.5, 0.5]], "relaxed_in": "RPBE", "starting_structure": "a measured one from the Crystallography Open Database", "before_relaxation": {"space_group": "Fd-3m", "origin_choice": 2, "cell": {"a": 7.587}, "sites": [["Zr", "8a", 0.125, 0.125, 0.125], ["Mo", "16d", 0.5, 0.5, 0.5]]}}, "measured": ["Measured at an unlisted temperature: a = 7.587 Å (Rapp, Journal of the Less-Common Metals 21, 27, 1970; COD 1522745). The relaxed volume is 2.6% larger."], "notes_on_the_results": {"notes": ["Relaxed ZrMo₂: space group Fd-3m, 6 atoms in the primitive cell, 18.67 Å³ per atom, 8.39 g/cm³", "Neighbours: Zr has 12 Mo at 3.17 Å and 4 Zr at 3.31 Å. Mo has 6 Mo at 2.71 Å and 6 Zr at 3.17 Å [icosahedron].", "Formation energy: −0.140 eV per atom, from hcp Zr (space group P6_3/mmc) and bcc Mo (space group Im-3m).", "Magnetism: no moments. No lower state came from starting with parallel spins.", "Band gap (RPBE): none, so it is a metal. The density of states at the Fermi level, averaged over about 0.1 eV, is 0.55 per eV per atom."]}, "run_times": {"this_calculation": ["RPBE single point, 5 runs (6 atoms): from 2 s (5×5×5 k-mesh, spin-polarised) to 6 s (7×7×7 k-mesh, spin-polarised, light settings) on 4 vCPUs, summing to 15 s.", "RPBE relaxation (6 atoms, 7×7×7 k-mesh, 5 steps): 7 s on 4 vCPUs (AMD EPYC).", "RPBE single point with band energies (6 atoms, 432 k-points, bands at 72 k-points): 4 s on 4 vCPUs (AMD EPYC).", "Together these used 1.7 vCPU-minutes."]}}